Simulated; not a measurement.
{"fragment": "Al(acac)(CH3)2", "formula": "AlC7H13O2", "abbreviations": {"acac": "acetylacetonate, C5H7O2"}, "face": "Ni(111)", "about": "Part of a network of reactions for the thermal atomic layer deposition of Ni on itself. The slab was cut from the crystal at rev-vdW-DF2's lattice (a = 3.497 Å), and is 6.1 Å thick, with its lowest 50% of atoms held. It's a magnet in rev-vdW-DF2, with up to 0.7 μB on an atom, and the learned potentials that proposed its structures take no spin. In rev-vdW-DF2's tests of this slab with Cl, CO and an adatom, a finer k-mesh than the energies' moved an energy of adsorption by up to 0.01 eV (0.8%), a wider cell (where the site was the same) by 0.007 eV (0.4%), and more held layers by 0.01 eV (0.6%), where the percentages are of those energies' mean size. r²SCAN+rVV10 makes the clean slab a stronger magnet than rev-vdW-DF2 does (0.81 μB an atom against 0.65), and can stand apart on it: counted from CH₄ and H₂, it puts a C atom 0.48 eV higher, against at most 0.13 on the pure metals without spin.", "method": "Plane-wave PAW DFT. rev-vdW-DF2 made the structures and vibrations, from starts that learned potentials proposed, and r²SCAN+rVV10, optB88-vdW and RPBE are single points on those structures. optB88-vdW is close kin to rev-vdW-DF2, so their agreement shows little, and RPBE has no dispersion, so it binds large fragments too weakly. A star marks what is adsorbed. Each fragment is alone in its cell on a clean face, where a film that grows is crowded and rough. Energies are electronic, with no zero-point energy unless they say so. The slab is Ni100, with its lowest 50 atoms held, in a cell of 1.32 nm² by 25 Å, with a dipole correction. Its k-mesh is 2×2 shifted for structures and 2×2 shifted for energies, which are extrapolated from a Gaussian smearing of 0.2 eV. Each energy had a search for lower electronic states. rev-vdW-DF2's also tested for a magnet, and the other methods have spin only where it found one. Free molecules and solids were relaxed in rev-vdW-DF2 too, in cells and meshes of their own, and each method has one cutoff for them and the slab. Atoms count as bonded within 1.22 times the sum of their covalent radii plus 0.1 Å, and hollows of different stacking aren't told apart. Wavenumbers are with the slab held still, so by the reduced mass the stretch of a bond to one of its atoms is too low, by up to about half where that atom is much the lighter.", "search": "The learned potential PET-MAD relaxed 112 starts, which were made by docking it at random sites. It then tried 96 changes to the lowest. Another learned potential relaxed 144 more starts. DFT relaxed 5 of the proposed structures.", "known_errors": ["Against 9 binding energies of H, O and small molecules on Ru, Rh and Ir, derived from measurements, the mean absolute error was 0.33 eV (29% of the mean size) in rev-vdW-DF2, 0.49 (43%) in r²SCAN+rVV10, 0.33 (29%) in optB88-vdW and 0.29 (25%) in RPBE. In rev-vdW-DF2, all of them were too strong. RPBE's error is mostly that of NH₃ and two alkanes, which it binds too weakly or not at all. In rev-vdW-DF2, 7 differences between them of over 0.2 eV (0.61 on average) were 25% off, and 100% had the right sign. So rev-vdW-DF2 missed our pass mark (0.2 eV and 25%, with differences under 50% off and 85% right in sign). Trends between faces are barely tested. No measured case had a halogen, a precursor or a large ligand, or was on Mo or a compound.", "In all 26 whole reactions that were checked against tabulated enthalpies (of metal halides, carbonyls and RuO₄), all four methods put the way from the gaseous precursor to the film too far uphill, by a mean 1.6 to 1.9 eV a molecule (47% to 57% of the mean size). Their spread doesn't show this error, and how it's shared among the steps is unknown.", "A random 75 early fragments were searched again, about three times as hard and from another seed. In rev-vdW-DF2 that found a state over 0.1 eV lower (3% of a mean formation energy) in 6 of them, by at most 0.8 eV. The larger ones among them had had about 50 to 65 starts on PET-MAD, where later ones have 112."], "first_starts_that_became_something_else_on_PET-MAD": {"Al(acac)(CH3)* + CH3*": 64, "Al(CH3C(O)CC(CH3)O)(CH3)* + CH3* + H*": 2, "Al(CH3C(O)CC(CH3)O)(CH3)2* + H*": 1}, "adsorption_energy_eV": {"reaction": "Al(acac)(CH3)2(g) → Al(acac)(CH3)2*", "rev-vdW-DF2": -1.32, "r²SCAN+rVV10": -1.9, "optB88-vdW": -1.36, "RPBE": 1.18, "range": "3.08 eV, 214% of their mean size (0.58 eV without RPBE)", "signs": "differ, but only by RPBE's"}, "formation_energy_eV": {"reaction": "Al(solid) + 7 CH4(g) + 2 H2O(g) → Al(acac)(CH3)2* + 9.5 H2(g)", "rev-vdW-DF2": 3.35, "r²SCAN+rVV10": 3.47, "optB88-vdW": 2.95, "RPBE": 6.97, "range": "4.02 eV, 96% of their mean size (0.52 eV without RPBE)", "signs": "agree"}, "desorption": {"about": "Whole, by detailed balance with an ideal gas, assuming that every collision sticks with no barrier, on 15 sites a nm². It may react sooner. The adsorbate's atoms vibrate harmonically on a rigid slab, with imaginary modes and those under 50 cm⁻¹ raised to that, which understates the entropy of what is loosely bound.", "°C": [200, 300, 400], "rev-vdW-DF2_zero_point_change_on_adsorbing_eV": -0.05, "free_energy_of_adsorption_at_10_Pa_eV": {"rev-vdW-DF2": [0.21, 0.54, 0.86], "r²SCAN+rVV10": [-0.37, -0.04, 0.29], "optB88-vdW": [0.17, 0.5, 0.82]}, "log10_rate_constant_per_s": {"rev-vdW-DF2": [6.0, 8.5, 10.2], "r²SCAN+rVV10": [-0.1, 3.4, 5.9], "optB88-vdW": [5.6, 8.2, 9.9], "range": [6.1, 5.1, 4.3]}, "unbound_at_this_structure_or_too_weakly_bound_for_a_rate_in": ["RPBE"]}, "in_rev-vdW-DF2": {"bonded": "C to 1 Ni (×3); O to 1 Ni (×2)", "bonds_to_the_slab_Å": {"C14–Ni(s)": [2.02], "O15–Ni(s)": [2.03], "C16–Ni(s)": [2.07], "C18–Ni(s)": [2.02], "O23–Ni(s)": [2.02]}, "own_bonds_Å": {"Al1–C2": 1.97, "Al1–C6": 1.96, "C10–C14": 1.51, "Al1–O15": 1.86, "C14–O15": 1.39, "C14–C16": 1.45, "C16–C18": 1.46, "C18–C19": 1.51, "Al1–O23": 1.86, "C18–O23": 1.4}, "bader_charge_e": -0.61, "bader_charges_e": {"Al1": 2.39, "C2": -0.69, "C6": -0.73, "C10": 0.02, "C14": 0.43, "O15": -1.24, "C16": -0.13, "C18": 0.42, "C19": 0.03, "O23": -1.24}, "work_function_eV": {"clean": 5.34, "with_it": 4.72}, "d_band_centre_of_the_bonded_atoms_when_clean_eV": -1.46, "moment_of_the_cell_μB": {"clean": 64.57, "with_it": 63.17}, "largest_move_of_a_slab_atom_Å": 0.17, "wavenumbers_cm-1": "54 70 77 93 108 113 134 150 164 182 196 202 230 239 251 266 277 304 360 393 405 484 485 533 543 556 591 594 653 657 676 686 799 813 863 934 980 991 999 1050 1155 1188 1198 1200 1213 1326 1341 1349 1369 1374 1391 1407 1409 1410 1419 1422 2705 2890 2908 2923 2924 2941 2982 2984 2987 2991 3003 3019 3025", "structure_Å": "Al1 0.00 0.00 3.00; C2 0.57 -0.47 4.83; H3 -0.21 -1.03 5.36; H4 0.77 0.44 5.42; H5 1.49 -1.09 4.88; C6 -1.57 1.18 2.86; H7 -2.48 0.63 3.13; H8 -1.44 1.99 3.59; H9 -1.81 1.71 1.91; C10 3.77 0.18 2.75; H11 3.53 0.29 3.82; H12 4.62 -0.50 2.64; H13 4.06 1.18 2.38; C14 2.54 -0.33 2.04; O15 1.50 0.59 2.08; C16 2.29 -1.75 2.03; H17 3.12 -2.37 2.39; C18 0.99 -2.41 2.01; C19 0.77 -3.61 2.91; H20 0.69 -3.26 3.96; H21 -0.16 -4.14 2.65; H22 1.61 -4.32 2.84; O23 -0.11 -1.55 1.98; Ni(s) 2.61 -0.99 0.13; Ni(s) 1.27 1.14 0.14; Ni(s) 1.26 -3.10 0.14; Ni(s) -0.08 -1.03 0.04"}, "doubts": ["Some of these results are doubtful; see the notes after them."], "notes_on_the_results": {"doubts": ["It has a pose 0.17 eV lower in rev-vdW-DF2 that counts as broken, though its Al–C distance is only 2.85 Å, so its energy depends on where a bond is taken to end.", "In DFT 2 of its 5 starts didn't stay whole, and the lowest of those became Al(acac)(CH3)* + CH3*, so this minimum may be a high and short-lived one, whose energy is no guide to how strongly the face binds it."]}, "run_times": ["a search for a fragment's poses with the learned potential PET-MAD (123 atoms): 2,123 s on 16 vCPUs (Intel Xeon).", "relaxations with a learned potential, and not DFT (123 atoms): 44 s on one shared H100.", "rev-vdW-DF2 relaxation of a slab, 6 runs (100 to 123 atoms): 535 to 1,460 s each on 16 vCPUs (AMD EPYC, Intel Xeon).", "rev-vdW-DF2 single point on a slab, with a search for lower electronic states, 3 runs (100 to 123 atoms): 339 to 627 s each on 16 vCPUs (AMD EPYC, Intel Xeon).", "r²SCAN+rVV10 single point on a slab, with a search for lower electronic states, 2 runs (100 to 123 atoms): 732 to 1,779 s each on 16 vCPUs (Intel Xeon).", "optB88-vdW single point on a slab, with a search for lower electronic states, 2 runs (100 to 123 atoms): 336 to 526 s each on 16 vCPUs (AMD EPYC, Intel Xeon).", "RPBE single point on a slab, with a search for lower electronic states, 2 runs (100 to 123 atoms): 260 to 389 s each on 16 vCPUs (AMD EPYC, Intel Xeon).", "rev-vdW-DF2 force constants of an adsorbate by finite differences in the DFT code, 4 runs (123 atoms): 1,668 to 3,653 s each on 16 vCPUs (AMD EPYC, Intel Xeon)."]}